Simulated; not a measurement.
{"material": "amorphous Si₀.₉La₀.₁O₁.₆₇N₀.₁₉ on GaN", "family": "amorphous insulators on GaN and silicon carbide", "design": {"channel": "GaN", "host": "Si", "guest": "La", "share": 0.1, "nitrogen": 0.1}, "what": "one cell of amorphous Si₀.₉La₀.₁O₁.₆₇N₀.₁₉", "formula": "La4N8O66Si36", "method": "Quenched from the melt with the learned potential PET-MAD, which also gave the vibrations, and relaxed with its cell in r²SCAN (our DFT code). The gap with vibrations is from one snapshot, so its difference from the gap at rest is noisy. A gap is at Γ. It passes over one filled level for every 20 anions, and up to as many empty ones that are spread over fewer than ten atoms. The optical permittivity is from r²SCAN in VASP.", "check_against_measurements": {"summary": "Barriers for holes were compared with 18 photoemission values from three groups, mostly of simple oxides on GaN. A change of insulator within one group's values was 0.63 eV off, against 1.03 eV for predicting no change, but among the metal oxides alone it was hardly better than predicting no change. Barriers for electrons failed the same check (1.6 eV off, no better than no change), and oxynitrides, the interface's own dipole and the other properties are unchecked.", "properties": {"barrier for holes": {"bar": "missed, with an error in a change of 0.63 eV, where 0.5 was allowed and predicting no change gives 1.03", "least_change_taken_as_resolved": "0.65 eV"}}, "failed": {"barrier for electrons": "an error in a change of 1.63 eV, against a bar of 0.50 and 1.60 for predicting no change"}}, "known_limit": "Against 12 measured cases on GaN and SiC, ten of this method's conduction edges were within about 0.8 eV, as often high as low. MgO's was about 3 eV too low, and that of an oxide of Al and Ti 1.5 eV too high. So a change in the barrier for electrons between insulators was no better than predicting none.", "caveats": ["By our own rule, a cell is partly crystallised if its cations' strongest Bragg peak is over half a perfect crystal's. Glassy ones have 0.15 to 0.4 of it, and some lie between.", "The hybrid's gaps of these glasses can miss those of real films by about 2 eV either way. Silica's is 9.9 eV against a measured 8.9 (Afanas'ev and Stesmans, 2000), and MgO's barriers on GaN are 2.3 eV for holes and 0.1 for electrons, against a measured 1.2 and 2.8 (Supardan and colleagues, 2019)."], "quench_ps": 13.8, "partly_crystallised": false, "density_g_cm3": 2.643, "optical_permittivity_zz": 2.445, "gap_ev": {"r2scan": 4.401, "hse06": 5.342, "dielectric_dependent_pbe0": 7.526, "dielectric_dependent_pbe0_with_vibrations": 7.398}, "cations": {"La": {"anions_around": 4.75, "median_bond_angstrom": 2.366}, "Si": {"anions_around": 4.0, "median_bond_angstrom": 1.634}}, "largest_force_left_ev_angstrom": 0.031, "structure_from_learned_potential": {"lattice_angstrom": [[11.977, 0.0, 0.0], [0.0, 11.977, 0.0], [0.0, 0.0, 11.977]], "sites_fractional": [["O", 0.5442, 0.7221, 0.2245], ["O", 0.2496, 0.3554, 0.8169], ["O", 0.7349, 0.6429, 0.6228], ["O", 0.5496, 0.9098, 0.7151], ["Si", 0.0096, 0.4931, 0.7027], ["Si", 0.8647, 0.6062, 0.2547], ["Si", 0.8081, 0.6373, 0.7338], ["Si", 0.8249, 0.3573, 0.2613], ["O", 0.243, 0.0695, 0.2944], ["O", 0.8843, 0.5252, 0.7516], ["N", 0.6, 0.2862, 0.5978], ["Si", 0.4935, 0.655, 0.1144], ["O", 0.8854, 0.3688, 0.3837], ["N", 0.2955, 0.3015, 0.0445], ["O", 0.7688, 0.0991, 0.1695], ["Si", 0.772, 0.795, 0.116], ["Si", 0.6161, 0.4097, 0.5318], ["O", 0.1104, 0.7961, 0.1244], ["O", 0.0959, 0.5183, 0.353], ["Si", 0.4704, 0.7999, 0.727], ["O", 0.9775, 0.0807, 0.2397], ["Si", 0.8926, 0.1449, 0.1555], ["O", 0.4461, 0.7471, 0.8461], ["Si", 0.765, 0.3619, 0.9119], ["O", 0.4522, 0.5313, 0.1388], ["O", 0.2195, 0.1823, 0.7009], ["Si", 0.2711, 0.2112, 0.5757], ["O", 0.0733, 0.6462, 0.9696], ["O", 0.736, 0.0741, 0.8978], ["O", 0.0985, 0.6976, 0.4809], ["O", 0.5045, 0.089, 0.6034], ["N", 0.6222, 0.6593, 0.4339], ["O", 0.8869, 0.8651, 0.1299], ["Si", 0.0336, 0.5834, 0.4504], ["O", 0.5238, 0.7127, 0.6415], ["O", 0.8942, 0.7426, 0.7295], ["N", 0.1088, 0.5764, 0.758], ["O", 0.7533, 0.1566, 0.6977], ["O", 0.0024, 0.8703, 0.3117], ["Si", 0.9942, 0.8114, 0.1923], ["Si", 0.6377, 0.7314, 0.324], ["Si", 0.5752, 0.2914, 0.319], ["O", 0.7445, 0.4826, 0.9701], ["Si", 0.1514, 0.5597, 0.8931], ["O", 0.8951, 0.5877, 0.394], ["O", 0.4725, 0.898, 0.503], ["O", 0.8243, 0.4862, 0.2132], ["O", 0.3215, 0.7095, 0.5141], ["Si", 0.2011, 0.3287, 0.9461], ["O", 0.2433, 0.8128, 0.894], ["Si", 0.7619, 0.914, 0.456], ["Si", 0.8154, 0.0748, 0.7862], ["Si", 0.6575, 0.2502, 0.7213], ["O", 0.5596, 0.5121, 0.5955], ["O", 0.2835, 0.6013, 0.908], ["O", 0.2522, 0.0967, 0.5093], ["O", 0.8919, 0.3188, 0.9221], ["Si", 0.2203, 0.7394, 0.4267], ["La", 0.2917, 0.2501, 0.2346], ["O", 0.3955, 0.7297, 0.0548], ["Si", 0.9709, 0.2067, 0.9232], ["Si", 0.0881, 0.6604, 0.102], ["O", 0.2046, 0.3342, 0.5788], ["Si", 0.6091, 0.6367, 0.5678], ["O", 0.0444, 0.3612, 0.7239], ["O", 0.7177, 0.3571, 0.784], ["O", 0.0672, 0.0312, 0.4317], ["Si", 0.5157, 0.1958, 0.52], ["O", 0.7176, 0.6485, 0.8334], ["N", 0.5555, 0.1697, 0.3872], ["O", 0.8418, 0.84, 0.5369], ["Si", 0.9703, 0.9997, 0.3462], ["Si", 0.5534, 0.9666, 0.5914], ["O", 0.9361, 0.1278, 0.8182], ["O", 0.3918, 0.2524, 0.5322], ["La", 0.4716, 0.377, 0.0384], ["O", 0.3477, 0.8448, 0.6712], ["N", 0.981, 0.5051, 0.5564], ["O", 0.2454, 0.6674, 0.3171], ["O", 0.0283, 0.8914, 0.6574], ["Si", 0.3536, 0.8424, 0.5324], ["Si", 0.8679, 0.4629, 0.4785], ["Si", 0.2092, 0.54, 0.2762], ["La", 0.6055, 0.0343, 0.2001], ["Si", 0.1727, 0.3128, 0.7128], ["Si", 0.3385, 0.7269, 0.9308], ["O", 0.7615, 0.7021, 0.2402], ["O", 0.1296, 0.4448, 0.96], ["O", 0.828, 0.9532, 0.7312], ["O", 0.8444, 0.003, 0.3956], ["Si", 0.6325, 0.1551, 0.9355], ["O", 0.1734, 0.5686, 0.1482], ["N", 0.9732, 0.6674, 0.1935], ["Si", 0.2025, 0.0195, 0.4107], ["O", 0.9439, 0.133, 0.0327], ["N", 0.2438, 0.8818, 0.4457], ["O", 0.6847, 0.8617, 0.3527], ["O", 0.5907, 0.6351, 0.0175], ["O", 0.5669, 0.3967, 0.4066], ["La", 0.1518, 0.7766, 0.7329], ["O", 0.4889, 0.2922, 0.2126], ["O", 0.6674, 0.8715, 0.1123], ["O", 0.9004, 0.2785, 0.1853], ["O", 0.1021, 0.2344, 0.9242], ["Si", 0.7104, 0.6139, 0.9622], ["O", 0.6752, 0.9741, 0.538], ["O", 0.751, 0.4396, 0.5321], ["Si", 0.8992, 0.8618, 0.6607], ["O", 0.7, 0.3112, 0.264], ["O", 0.5522, 0.111, 0.0305], ["O", 0.5735, 0.1985, 0.818], ["O", 0.7962, 0.6957, 0.028], ["O", 0.2792, 0.4302, 0.2885], ["O", 0.6821, 0.278, 0.9833]]}, "structure_after_r2scan": {"lattice_angstrom": [[11.896, -0.021, -0.106], [-0.021, 12.077, 0.066], [-0.106, 0.066, 11.96]], "sites_fractional": [["O", 0.5469, 0.7233, 0.2233], ["O", 0.2499, 0.3568, 0.8123], ["O", 0.7364, 0.6399, 0.6239], ["O", 0.5586, 0.9085, 0.7098], ["Si", 0.0099, 0.4972, 0.706], ["Si", 0.8653, 0.6036, 0.2545], ["Si", 0.8063, 0.6379, 0.7382], ["Si", 0.8279, 0.3558, 0.266], ["O", 0.2497, 0.0734, 0.3049], ["O", 0.8851, 0.5285, 0.756], ["N", 0.5949, 0.2869, 0.5934], ["Si", 0.4898, 0.658, 0.1166], ["O", 0.8906, 0.3696, 0.3881], ["N", 0.301, 0.3073, 0.0415], ["O", 0.7691, 0.101, 0.1676], ["Si", 0.7719, 0.7912, 0.1145], ["Si", 0.614, 0.4107, 0.5287], ["O", 0.1135, 0.7916, 0.1264], ["O", 0.097, 0.5175, 0.356], ["Si", 0.4774, 0.8005, 0.725], ["O", 0.9793, 0.0776, 0.2385], ["Si", 0.8937, 0.1465, 0.1566], ["O", 0.4524, 0.7519, 0.8461], ["Si", 0.7599, 0.3599, 0.9109], ["O", 0.4365, 0.541, 0.1451], ["O", 0.2128, 0.1795, 0.7092], ["Si", 0.2631, 0.2016, 0.5823], ["O", 0.075, 0.647, 0.9704], ["O", 0.7358, 0.0771, 0.8969], ["O", 0.1032, 0.6953, 0.4807], ["O", 0.5043, 0.088, 0.5996], ["N", 0.6229, 0.6586, 0.4339], ["O", 0.8885, 0.8601, 0.1252], ["Si", 0.0361, 0.5821, 0.4524], ["O", 0.5274, 0.7107, 0.6431], ["O", 0.8878, 0.7466, 0.7378], ["N", 0.1104, 0.5819, 0.7576], ["O", 0.7523, 0.1596, 0.6958], ["O", 0.0044, 0.8674, 0.3094], ["Si", 0.9961, 0.8075, 0.1911], ["Si", 0.6403, 0.7312, 0.3246], ["Si", 0.5741, 0.2958, 0.3163], ["O", 0.7396, 0.4787, 0.9697], ["Si", 0.1542, 0.5655, 0.8926], ["O", 0.8958, 0.5871, 0.3941], ["O", 0.4772, 0.8966, 0.4994], ["O", 0.8225, 0.4842, 0.2158], ["O", 0.3301, 0.7068, 0.511], ["Si", 0.2039, 0.3327, 0.9425], ["O", 0.2484, 0.8213, 0.8917], ["Si", 0.7623, 0.9148, 0.4551], ["Si", 0.8146, 0.0781, 0.7861], ["Si", 0.6537, 0.2499, 0.7178], ["O", 0.5592, 0.5114, 0.5937], ["O", 0.2867, 0.6105, 0.9079], ["O", 0.2511, 0.0819, 0.5255], ["O", 0.8883, 0.3194, 0.9219], ["Si", 0.2249, 0.7359, 0.425], ["La", 0.3009, 0.2502, 0.2347], ["O", 0.4001, 0.7405, 0.0535], ["Si", 0.9703, 0.2102, 0.9235], ["Si", 0.0894, 0.6573, 0.1036], ["O", 0.1915, 0.3211, 0.5764], ["Si", 0.6098, 0.6352, 0.5676], ["O", 0.042, 0.3654, 0.7269], ["O", 0.7119, 0.3572, 0.7821], ["O", 0.0702, 0.026, 0.4318], ["Si", 0.5072, 0.1968, 0.5174], ["O", 0.7119, 0.6452, 0.8345], ["N", 0.5384, 0.1771, 0.3819], ["O", 0.8351, 0.8395, 0.5421], ["Si", 0.9734, 0.9953, 0.3442], ["Si", 0.5569, 0.9687, 0.5869], ["O", 0.9364, 0.1306, 0.8192], ["O", 0.3817, 0.2474, 0.537], ["La", 0.4693, 0.3966, 0.0338], ["O", 0.3536, 0.8438, 0.6677], ["N", 0.9815, 0.5078, 0.5596], ["O", 0.2481, 0.6635, 0.3167], ["O", 0.0235, 0.8927, 0.6584], ["Si", 0.3593, 0.8388, 0.5295], ["Si", 0.869, 0.4628, 0.4807], ["Si", 0.2109, 0.5363, 0.2792], ["La", 0.6053, 0.0297, 0.1931], ["Si", 0.1671, 0.31, 0.7128], ["Si", 0.3431, 0.7352, 0.9287], ["O", 0.7634, 0.7012, 0.2415], ["O", 0.1356, 0.4492, 0.9567], ["O", 0.8255, 0.9568, 0.7333], ["O", 0.8481, 0.9988, 0.394], ["Si", 0.6291, 0.1541, 0.932], ["O", 0.1725, 0.5631, 0.1503], ["N", 0.9738, 0.6645, 0.1931], ["Si", 0.2062, 0.0156, 0.4162], ["O", 0.9465, 0.1384, 0.0348], ["N", 0.2474, 0.8773, 0.4432], ["O", 0.6861, 0.8604, 0.3517], ["O", 0.584, 0.6222, 0.0199], ["O", 0.5658, 0.4009, 0.4018], ["La", 0.1521, 0.7835, 0.7331], ["O", 0.495, 0.3049, 0.2036], ["O", 0.6677, 0.8681, 0.1081], ["O", 0.9036, 0.278, 0.1911], ["O", 0.1017, 0.2411, 0.9233], ["Si", 0.7049, 0.6088, 0.9632], ["O", 0.6764, 0.9827, 0.5294], ["O", 0.7505, 0.4393, 0.5304], ["Si", 0.8936, 0.8633, 0.6658], ["O", 0.7041, 0.3063, 0.2725], ["O", 0.5511, 0.103, 0.025], ["O", 0.5703, 0.1952, 0.8125], ["O", 0.7907, 0.6898, 0.0302], ["O", 0.279, 0.426, 0.2945], ["O", 0.6769, 0.2759, 0.9812]]}, "run_times": ["r²SCAN and HSE06 on the channel's crystal in our DFT code (4 atoms): 11 s on 16 vCPUs (Intel Xeon).", "melt, quench and vibrations of the glass with PET-MAD, 6 runs (114 atoms): 1,972 to 2,677 s each on 4 vCPUs (AMD EPYC).", "r²SCAN relaxation of the glass in our DFT code, 6 runs (114 atoms): 191 to 504 s each on 16 vCPUs (Intel Xeon).", "levels of the glass in our DFT code, once with HSE06 and twice with dielectric-dependent PBE0, 6 runs (114 atoms): 348 to 663 s each on 16 vCPUs (Intel Xeon).", "melt and quench of the insulator on the channel with PET-MAD, 10 runs (297 atoms): 982 to 4,004 s each on 16 vCPUs (AMD EPYC).", "r²SCAN relaxation of the stack in our DFT code, 10 runs (387 atoms): 355 to 2,331 s each on 16 vCPUs (Intel Xeon)."]}